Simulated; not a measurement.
{"formula": "C4H12Cl4FeP", "space_group": "P6_3mc", "property": "refractive index and optical absorption", "method": {"name": "r²SCAN+rVV10 by independent particles, moved to HSE06's gap, without excitons, local fields, phonons or spin–orbit coupling", "program": "dft", "known_error": "We have no test on magnets, and in our tests on 54 other crystals with direct gaps over 1.2 eV, it missed the refractive index measured below the gap by 3% on average."}, "notes": ["In a magnet one shift for all transitions is crude, and those within an ion's own shell, which colour many such crystals, are missing.", "The onsets share the error of HSE06's gap. In our tests on 44 magnetic insulators of 3d metals, HSE06 missed the measured gap, mostly an edge of absorption, by 0.7 eV on average, and was usually too wide.", "The remaining notes are on the crystal's structure and ground state.", "Without a U, the gap in r²SCAN+rVV10 of a compound with moments on an open d shell can be several times too narrow.", "r²SCAN+rVV10 can choose the wrong magnetic order, or give one to a crystal that really has none."], "caution": "Some of these results are doubtful; see the notes after them.", "structure": {"cell": {"a": 7.472, "c": 12.114}, "sites": [["Fe", "2a", 0, 0, -0.0035], ["C", "2b", "1/3", "2/3", 0.0951], ["C", "6c", 0.4635, 0.5365, 0.2914], ["P", "2b", "1/3", "2/3", 0.2425], ["H", "6c", 0.2537, 0.7463, 0.0658], ["H", "6c", 0.4632, 0.5368, 0.3814], ["H", "12d", -0.0051, 0.3779, 0.2608], ["Cl", "2a", 0, 0, 0.3148], ["Cl", "6c", 0.1611, 0.8389, 0.5542]], "relaxed_in": "r²SCAN+rVV10", "starting_structure": "a calculated one from the Materials Project"}, "values": {"refractive_index_at_long_wavelengths": 1.64, "electronic_permittivity": 2.7, "refractive_index_at_589_nm": 1.67, "birefringence_at_long_wavelengths": 0.003, "birefringence_at_589_nm": 0.004, "abbe_number": 27, "onset_of_direct_absorption_at_1_per_μm_eV": 4.02, "onset_above_band_gap_eV": 0.14, "onset_of_direct_absorption_at_10_per_μm_eV": 4.33, "direct_absorption_at_589_nm_per_μm": 0, "efficiency_of_an_ideal_solar_cell_0.5_μm_thick_by_direct_absorption_percent": 0.0}, "ground_state": {"method": "r²SCAN+rVV10", "program": "dft", "energy_above_hull_meV_per_atom": 0, "magnetic_order": "antiferromagnetic"}, "notes_on_the_results": {"notes": ["Every transition is moved up by 1.55 eV, which makes the least direct gap 3.89 eV, as in HSE06. That is also its band gap.", "The transition across r²SCAN+rVV10's least direct gap is forbidden or nearly so: its Kane energy 2|p|²/m is under 0.01 eV. The first transition at that point whose mean Kane energy is 1 eV or more lies 2.69 eV higher.", "Some polarisation reaches 1 per μm at 4.00 eV, and at 4.35 eV all of them do, a spread of 0.35 eV. By axis, it is first reached at 4.01 eV across c and 4.27 eV along c. In between, the strongest absorption falls back to 0.60 per μm, at 4.26 eV.", "Up to 11 eV, the mean ε₂, smoothed by 0.1 eV, has 5 peaks, of which the lowest in energy and the most prominent are 1.7 at 4.5 eV, 1.6 at 5.0 eV, 1.4 at 6.6 eV and 1.4 at 7.5 eV.", "The order of its spins splits polarisations that the given structure makes alike, so the spread of the onsets is unsure, and the birefringence may owe something to that order."]}, "run_times": {"this_property": ["HSE06 single point with band energies (88 atoms, 4 k-points, bands at 8 k-points, spin-polarised): 3.1 min on 32 vCPUs (AMD EPYC).", "r²SCAN+rVV10 single point with independent-particle optics (88 atoms, 54 k-points, 427 bands, k·p interpolation between the k-points, spin-polarised): 6.3 min on 16 vCPUs (AMD EPYC).", "r²SCAN+rVV10 single point with independent-particle optics (88 atoms, 54 k-points, 1 k-point for the optics, 142 empty bands, spin-polarised): 3.0 min on 16 vCPUs (AMD EPYC).", "Together these used 4.1 vCPU-hours."]}}